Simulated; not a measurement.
{"formula": "SrThN2", "space_group": "R-3m", "property": "band gap", "method": {"name": "HSE06, without phonons or spin–orbit coupling, but for the values that name the coupling", "program": "dft", "known_error": "In our tests on 150 semiconductors to which it gave 1 to 4 eV, HSE06 missed the measured gap by 0.3 eV on average, and was up to about 1 eV too narrow in ionic ones."}, "notes": ["The change that spin–orbit coupling makes to the gap is from HSE06 made self-consistent with it.", "In our tests on 16 gaps under 4 eV, HSE06 with the coupling was 0.2 eV narrower than measured on average, and it can be 1 eV narrower in an ionic crystal.", "Coordinates of k are in the reciprocal axes of the conventional cell."], "caution": "The crystal's structure or ground state is in some doubt; see the notes after the results.", "structure": {"cell": {"a": 3.725, "c": 18.259}, "sites": [["Sr", "3a", 0, 0, 0], ["Th", "3b", 0, 0, 0.5], ["N", "6c", 0, 0, 0.2368]], "relaxed_in": "r²SCAN", "starting_structure": "a calculated one, made by putting other elements into a structure from the Materials Project or the Crystallography Open Database and relaxing it with the learned potential PET-OMat"}, "values": {"band_gap_eV": 1.9, "gap_type": "direct", "valence_top_at": "zone-boundary point k = (0, 0.5, 1)", "conduction_bottom_at": "zone-boundary point k = (0, 0.5, 1)", "least_direct_gap_eV": 1.9, "band_gap_with_spin_orbit_eV": 1.57, "least_direct_gap_with_spin_orbit_eV": 1.57}, "ground_state": {"method": "r²SCAN", "program": "dft", "energy_above_hull_meV_per_atom": 0, "band_gap_eV": 1.23, "band_gap_with_spin_orbit_eV": 0.95, "magnetic_order": "none"}, "notes_on_the_results": {"notes": ["The remaining notes are on the crystal's structure and ground state.", "Learned potentials relaxed some other structures of this formula and put them higher, and DFT didn't calculate them, so one may still be lower."]}, "run_times": {"this_property": ["HSE06 single point with band energies, 2 runs (4 atoms): 5 s (49 k-points, bands at 1 k-point) and 8 s (196 k-points, bands at 3 k-points) on 16 vCPUs.", "HSE06+SOC single point with band energies (4 atoms, 49 k-points, bands at 1 k-point): 16 s on 16 vCPUs (AMD EPYC).", "Together these used 7.7 vCPU-minutes."]}}